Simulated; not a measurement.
{"formula": "MoFeP", "space_group": "P2_1/m", "property": "magnetic ground state among collinear orders", "method": {"name": "r²SCAN", "program": "dft", "known_error": "On metals of V to Ni other than oxides and halides in our tests, it told rightly whether a magnet has a net moment or is an antiferromagnet in 82 of 96, made strong magnets' net moments 14% too large on average, and gave moments to 13 of 22 that have no magnetic order. Its competing phases and elements may have used any of our builds. Put on one zero, their energies agreed within 0.13 meV per atom in nine of ten, but about one magnetic run in fifty ended in another state."}, "notes": ["The moments are spins alone, and a site's is that within a sphere whose radius is about 0.4 of its atom's shortest bond.", "A label such as Mo1 counts that element's sites, in the structure's order.", "r²SCAN puts the magnetic metals Cr, Fe and Co too low in energy beside many of their compounds, so one that has been made can seem unstable, most of all where that element is among its competing phases.", "Plain r²SCAN's moments in the antiferromagnetic metals that we tested were about right where the measured ones are large, but 1 to 2 μB too high where those are about 2 μB or less. Plain r²SCAN also gives moments, small or large, to many metals that have no magnetic order."], "caution": "Some of these results are doubtful; see the notes after them.", "values": {"magnetic_order": "antiferromagnetic", "kind_of_order_is_decided_in_this_method": true, "net_moment_μB_per_formula_unit": 0.0, "site_moments_μB": {"Mo1": [0.14, -0.14], "Mo2": [0.33, -0.33], "Mo3": [0.34, -0.34], "Fe1": [0.96, -0.96], "Fe2": [0.1, -0.1], "Fe3": [1.5, -1.5]}, "list_of_orders": [{"order": "spins opposed in all of the Fe1–Fe1 pairs at 2.56 Å, all of the Fe2–Fe2 pairs at 2.59 Å, all of the Fe2–Mo1 pairs at 2.63 Å and none of the Fe3–Mo2 pairs at 2.72 Å", "energy_meV_per_magnetic_atom": -21}, {"order": "the ground state's order (spins opposed in all of the Fe1–Fe1 pairs at 2.56 Å and none of the Fe3–Mo2 pairs at 2.72 Å)", "energy_meV_per_magnetic_atom": -20}, {"order": "spins opposed in all of the Fe1–Fe1 pairs at 2.56 Å, all of the Fe2–Fe2 pairs at 2.59 Å, all of the Fe2–Mo1 pairs at 2.63 Å and all of the Fe3–Mo2 pairs at 2.72 Å", "energy_meV_per_magnetic_atom": -8.3}, {"order": "parallel spins (0.3 to 1.0 μB on only 2/3 of the Fe)", "energy_meV_per_magnetic_atom": 0}]}, "structure": {"cell": {"a": 5.846, "b": 3.675, "c": 10.113, "beta": 90.39}, "sites": [["Mo", "2e", 0.026, 0.25, 0.2107], ["Mo", "2e", 0.5283, 0.25, 0.1207], ["Mo", "2e", 0.6478, 0.25, 0.4164], ["Fe", "2e", 0.0144, 0.25, 0.5885], ["Fe", "2e", 0.139, 0.25, 0.9596], ["Fe", "2e", 0.6374, 0.25, 0.7076], ["P", "2e", 0.2324, 0.25, 0.4141], ["P", "2e", 0.2661, 0.25, 0.7518], ["P", "2e", 0.7667, 0.25, 0.9229]], "relaxed_in": "r²SCAN", "starting_structure": "a calculated one from the Alexandria database"}, "ground_state": {"method": "r²SCAN", "program": "dft", "energy_above_hull_meV_per_atom": 41}, "notes_on_the_results": {"notes": ["By their coarse meshes of k-points, the list's energies can be several meV off.", "Another structure of this formula, one from the Materials Project in space group Pnma, lies 25 meV per atom below the crystal.", "Spins are parallel out to 2.52 Å, and opposed in all of the Fe1–Fe1 pairs at 2.57 Å and in none at 3.67 Å.", "This is the lowest state found from 51 collinear starts. The list's distances and energies, per magnetic atom, are from rougher runs with fewer k-points, on the structure relaxed from parallel spins. With the two compared states relaxed and with the full k-points, this state lies 24 meV per magnetic atom below parallel spins. The order that is lowest in the list has no final run to set against this one, so the pattern of the opposed spins is in doubt. The list leaves out further states, from −7.5 up. The atoms that count as magnetic here are 2/3 of the Fe."]}}